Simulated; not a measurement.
{"formula": "AgMn2InSe4", "space_group": "I-42m", "property": "lattice thermal conductivity", "of": {"temperature_K": 600}, "method": {"name": "the phonons' Boltzmann equation with three-phonon, four-phonon and isotope scattering but none by spins, and wave-like tunnelling between branches, on forces from r²SCAN+rVV10", "program": "The DFT code, phono3py 4.13 and FourPhonon 1.3, with our own scripts for the force constants", "known_error": "In our tests near 300 K, some in PBEsol, crystals that were too anharmonic for this method or had imaginary modes came out at 0.3 to 4 times the measured value."}, "notes": ["The crystal is taken as perfectly ordered, and any mixing of its elements on one kind of site, as in a solid solution, would usually lower the conductivity, and greatly if their masses differ widely.", "The forces are those of the antiferromagnetic state that was calculated, at 0 K. Heat that the spins carry is left out, and so is their scattering of phonons. That scattering would lower the lattice's part, above all where the spins are disordered. In our test at 300 K, MnF₂, MnO and MnTe, and NiO and Fe₂O₃ with a U, came out at 0.7 to 1.4 times their measured conductivities, but Cr₂O₃ at 3.4 times.", "Wavevectors q are in the reciprocal axes of the conventional cell.", "The remaining notes are on the crystal's structure and ground state.", "Without a U, the gap in r²SCAN+rVV10 of a compound with moments on an open d shell can be several times too narrow.", "r²SCAN+rVV10 can choose the wrong magnetic order, or give one to a crystal that really has none."], "caution": "Some of these results are doubtful; see the notes after them.", "structure": {"cell": {"a": 5.967, "c": 11.672}, "sites": [["Ag", "2a", 0, 0, 0], ["Mn", "4d", 0, 0.5, 0.25], ["In", "2b", 0, 0, 0.5], ["Se", "8i", 0.2469, 0.2469, 0.368]], "relaxed_in": "r²SCAN+rVV10", "starting_structure": "a guess, made by putting other elements into another crystal's structure, and relaxing or resizing it with learned potentials"}, "values": {"conductivity_W_per_m_K": null}, "ground_state": {"method": "r²SCAN+rVV10", "program": "dft", "energy_above_hull_meV_per_atom": 13, "magnetic_order": "antiferromagnetic"}, "notes_on_the_results": {"notes": ["The conductivity isn't settled, since in displacements as large as thermal motion's at 600 K the cubic forces are 34.5% of the harmonic ones, and we trust force constants of the lattice at rest only up to 30%. The fitted force constants give no imaginary phonon.", "Its phonons' widths are on average 8.3% of their frequencies, where we trust this perturbation theory only up to 8%. Without four-phonon scattering, whose calculated rates are unsure once they are so high, the mean width would be 4.3%. The solution itself came to 0.68 W/(m K), as a mean over directions. That and the figures below may be far off, and count as no values. In our tests, crystals that were too anharmonic mostly came out at 0.4 to 0.9 times their measured conductivities, but CuI at 4 times. The force constants were fitted to the forces in 140 randomly displaced supercells, with Born charges found by perturbation theory with PBEsol+U, on the crystal as relaxed in that, with a U of 3.9 eV on Mn.", "By direction, the solution came to 0.71 W/(m K) in the plane of a and b, and 0.63 along c.", "The heat capacity is 1.58 MJ/(m³ K). In displacements as large as classical thermal motion's, the cubic forces are 34% of the harmonic ones. The strongest bonds set that figure, which says little of a loosely held atom. Over all the modes, most of which carry little heat, the phonons' widths are on average 8.3% of their frequencies, and would be 4.3% without four-phonon scattering. Four-phonon collisions make 43% of the scattering of those that carry the heat.", "Half of the heat is carried by phonons below 26 cm⁻¹, and nine tenths below 95, in a spectrum that reaches 244 and whose widest gap runs from 184 to 197. Half is carried by free paths of over 7.2 nm, in modes that hold 1.1% of the heat capacity. Half is carried by phonons that are faster than 1.5 km/s, and half by those that live longer than 4.7 ps. These medians follow whichever modes still carry the heat, so more scattering can raise them.", "By frequency, in steps of 20 cm⁻¹ from zero, the shares of the heat are 41, 19, 13, 11, 6 and 4%, with 5% above 120. By branch, counted from the lowest at each wavevector, the first 6 carry 31, 21, 9, 2, 4 and 4%, and the other 18 together 30%.", "These are the 8 modes with the largest shares of the heat on this mesh of 1,210 wavevectors, each with its number of equivalent wavevectors, its frequency, speed and lifetime, and their joint share: branch 1 at q = (1/11, 0, 0), ×4, 9 cm⁻¹, 1.7 km/s, 100 ps, 6.3%; branch 2 at q = (1/11, 0, 0), ×4, 9 cm⁻¹, 1.8 km/s, 46 ps, 3.2%; branch 2 at q = (1/11, 0, 1/5), ×8, 15 cm⁻¹, 1.8 km/s, 21 ps, 3.0%; branch 1 at q = (1/11, 0, 1/5), ×8, 9 cm⁻¹, 1.2 km/s, 48 ps, 2.9%; branch 3 at q = (1/11, 0, 0), ×4, 18 cm⁻¹, 3.5 km/s, 9.8 ps, 2.7%; branch 3 at q = (0, 0, 1/5), ×2, 20 cm⁻¹, 3.4 km/s, 16 ps, 2.5%; branch 1 at q = (1/11, 1/11, 1/5), ×8, 12 cm⁻¹, 1.3 km/s, 40 ps, 2.5%; branch 1 at q = (2/11, 1/11, 1/5), ×16, 18 cm⁻¹, 1.5 km/s, 14 ps, 2.1%. The modes nearest Γ also stand for the longer waves that the mesh misses, so their shares, and those of the lowest frequencies, depend on the mesh. The four-phonon rates are sampled at random, so the lifetime and share of a mode that is scattered mostly that way can be far off.", "It would be 75% higher without four-phonon scattering, the same with one isotope of each element, and the same by relaxation times, which treat every collision as resisting the flow. Tunnelling between modes gives 25% of it, or 0.17 W/(m K), which is left out of the shares of the heat above. Our own correction for the longest sound waves, which phono3py's mesh samples poorly, gives 9% of the conductivity. In grains of 100 nm, whose walls scatter every phonon, it is 0.59 W/(m K), or 87% as much. That includes 0.17 W/(m K) of tunnelling, which was calculated again with the walls' scattering added to the modes' widths. Of the heat in those grains, tunnelling aside, half is carried below 33 cm⁻¹ and nine tenths below 103, and the lowest three branches carry 53%. With tunnelling, the conductivity within such a grain is 0.61 W/(m K) along a, 0.61 along b and 0.55 along c. Tunnelling isn't calculated again for the mean values without four-phonon scattering and with one isotope of each element, but is held at 0.17 W/(m K).", "By the fitted force constants, the lowest optical mode at Γ is 36 cm⁻¹, moving the atoms mostly perpendicular to c, with 43% of its kinetic energy on Ag, 37% on Se and 20% on Mn; and the lowest mode of the waves that double the cell, at q = (1/2, 1/2, 0), is 28 cm⁻¹, moving the atoms mostly perpendicular to c, with 50% of its kinetic energy on Ag, 32% on Se and 17% on In. Under 40 cm⁻¹ the fit can be off by tens of cm⁻¹, and can hide a weak instability. A mode can be low because its atoms are heavy, so these shares needn't show which atom is held most loosely.", "At 600 K its phonons are strongly damped. Heat then also shifts their frequencies, which is left out, and can change the value by a third or more.", "A separate calculation of its harmonic spectrum, by frozen waves, found no imaginary mode at its own wavevectors."]}, "run_times": {"this_property": ["Drawing of randomly displaced supercells: 1 s on 4 vCPUs (AMD EPYC).", "r²SCAN+rVV10 single point, 144 runs (spin-polarised): from 11 s (24 atoms, 9 k-points) to 77 s (40 atoms, 16 k-points) on 16 vCPUs, summing to 54 min.", "PBEsol+U single point, 2 runs (8 atoms, spin-polarised): 11 s (75 k-points) and 21 s (200 k-points) on 4 vCPUs (AMD EPYC).", "PBEsol+U relaxation (8 atoms, 75 k-points, spin-polarised, 5 steps): 18 s on 4 vCPUs (AMD EPYC).", "PBEsol+U single point with band energies, 2 runs (8 atoms, 200 k-points, spin-polarised): 21 s (bands at 3 k-points) and 39 s (bands at 62 k-points) on 4 vCPUs (AMD EPYC).", "PBEsol+U DFPT permittivity and Born charges with their ground state (8 atoms, 147 k-points, 245-point k-mesh for the density and further k-points of its own for the field's response, spin-polarised): 2.1 min on 16 vCPUs (AMD EPYC).", "phono3py and FourPhonon, phonon Boltzmann transport with three-phonon scattering and randomly sampled four-phonon processes, after a fit of force constants to given forces (8 atoms, 1,210 three-phonon q-points): 2.5 min on 16 vCPUs (Intel Xeon).", "Together these used 16 vCPU-hours."]}}